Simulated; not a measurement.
{"formula": "CaPdO3", "space_group": "Imma", "property": "relaxed structure and formation energy", "method": {"name": "r²SCAN", "program": "dft", "known_error": "On oxides and halides in our tests, it missed measured formation enthalpies by 0.07 eV per atom and volumes by 1% on average. Its competing phases and elements may have used any of our builds. Put on one zero, their energies agreed within 0.13 meV per atom in nine of ten, but about one magnetic run in fifty ended in another state."}, "notes": ["A learned potential took the relaxation's first steps, and DFT finished it. No distortion of lower symmetry was looked for, except any that an order of spins or orbitals brings, so the crystal may be unstable against one.", "The hull is built from a list of measured and predicted phases of these elements, in the same method. Most of those were relaxed by a learned potential and then loosely by DFT, which in a few left the potential's cell as it was.", "In our tests the cohesive energies of 22 transition metals missed by 0.4 eV per atom on average, and a compound carries its elements' errors in proportion.", "A label such as O1 counts that element's sites, in the structure's order.", "The formation energy is relative to fcc Ca, fcc Pd (ferromagnetic in r²SCAN, unlike the real metal; the moments lower that metal by about 10 meV per Pd atom) and O₂ molecules."], "caution": "Some of these results are doubtful; see the notes after them.", "values": {"formation_energy_eV_per_atom": -1.606, "energy_above_hull_meV_per_atom": 86, "cohesive_energy_eV_per_atom": 4.55, "band_gap_eV": 0.24, "gap_is_direct": false, "least_direct_gap_eV": 0.5, "density_g_per_cm3": 5.58, "volume_Å3_per_atom": 11.57, "magnetic_order": "none", "dimensions_of_bonding": 3, "is_polar": false, "nearest_neighbours_Å": {"Pd–O": 2.0, "Ca–O": 2.26}, "neighbours": {"Ca": "7 O (1 at 2.26, 4 at 2.35 and 2 at 2.79 Å) [4 more O at 3.16 Å]", "Pd": "6 O (4 at 2.00 and 2 at 2.02 Å) [PdO₆ octahedron, angles 85 to 95°]", "O1": "2 Pd at 2.02 Å (145° apart) and 3 Ca (1 at 2.26 and 2 at 2.79 Å)", "O2": "2 Pd at 2.00 Å (150° apart) and 2 Ca at 2.35 Å"}, "shortest_distances_of_other_pairs_Å": {"Ca–Pd": 3.31, "Ca–Ca": 3.75, "Pd–Pd": 3.86}, "lowest_mixture_of_other_formulas": [{"formula": "Ca2Pd3O8", "space_group": "R-3m", "share_of_atoms": 0.65, "formation_energy_eV_per_atom": -1.432, "structure_is_by_analogy": true}, {"formula": "Ca2PdO4", "space_group": "Pbam", "share_of_atoms": 0.35, "formation_energy_eV_per_atom": -2.14, "structure_is_from": "OQMD"}], "energy_above_that_mixture_meV_per_atom": 74}, "structure": {"cell": {"a": 5.409, "b": 7.713, "c": 5.548}, "sites": [["Ca", "4e", 0, 0.25, 0.4841], ["Pd", "4a", 0, 0, 0], ["O", "4e", 0, 0.25, 0.8912], ["O", "8g", 0.25, 0.0665, 0.25]], "relaxed_in": "r²SCAN", "before_relaxation": {"source": "a calculated one from the Open Quantum Materials Database", "space_group": "Imma", "cell": {"a": 5.43, "b": 7.744, "c": 5.579}, "sites": [["Ca", "4e", 0, 0.25, 0.4842], ["Pd", "4a", 0, 0, 0], ["O", "4e", 0, 0.25, 0.8868], ["O", "8g", 0.25, 0.0706, 0.25]]}}, "notes_on_the_results": {"notes": ["With a gap as narrow as this crystal's, r²SCAN can put the wrong valley lowest, as it does in Ge.", "Through its 7 O, Ca shares edges with 4 Ca and 6 Pd, and corners with 2 Ca and 2 Pd. Through its 6 O, Pd shares edges with 6 Ca, and corners with 2 Ca and 6 Pd (Pd–O–Pd 145 to 150°).", "The crystal lies 86 meV per atom above another structure of this formula, one built by analogy with a form of CaRhO₃, in space group P2_1/m. That structure has a formation energy of −1.692 eV per atom and 11.3 Å³ per atom, and is listed with 30 atoms in its primitive cell. On its own mesh of k-points, that structure's gap is 0.8 eV in r²SCAN (a full calculation, which looks between those k-points, may find it up to 1 eV narrower, or closed).", "No moments survive from a start with parallel spins.", "The band gap is indirect, from the zone-boundary point k = (0, 1, 0) to Γ. The least direct gap lies at Γ. Here k is in the reciprocal axes of the conventional cell.", "In r²SCAN, a gap as narrow as this crystal's is often half the real one, or less."]}, "run_times": {"relaxation_and_ground_state": ["The learned potential PET-MAD, first guess at the structure, which DFT may not use (10 atoms): 10 s on 4 vCPUs (Intel Xeon).", "r²SCAN single point, 5 runs (10 atoms): from 5 s (5×5×5 k-mesh, light settings) to 18 s (72 k-points, spin-polarised) on 4 vCPUs, summing to 45 s.", "r²SCAN relaxation (10 atoms, 180 k-points, 5 steps): 29 s on 4 vCPUs (Intel Xeon).", "r²SCAN single point with band energies (10 atoms, 192 k-points, bands at 177 k-points): 18 s on 16 vCPUs (Intel Xeon).", "r²SCAN single point with band energies (10 atoms, 192 k-points, bands at 8 k-points): 17 s on 4 vCPUs (Intel Xeon).", "Together these used 12 vCPU-minutes."]}}